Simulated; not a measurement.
{"formula": "NiSiF6", "space_group": "P-31c", "property": "magnetic ground state among collinear orders", "method": {"name": "r²SCAN+U (U = 2.4 eV on Ni)", "program": "dft", "known_error": "On oxides and halides with a U in our tests, it told rightly whether a magnet has a net moment or is an antiferromagnet in 158 of 184, missed measured ordered moments by 0.3 μB on average, and gave an order to 10 of 11 that really have none. Its competing phases and elements may have used any of our builds. Put on one zero, their energies agreed within 0.13 meV per atom in nine of ten, but about one magnetic run in fifty ended in another state."}, "notes": ["The moments are spins alone, and a site's is that within a sphere whose radius is about 0.4 of its atom's shortest bond.", "In our tests on five chlorides and bromides, the gap in r²SCAN with a U was up to 1.5 eV too narrow. We have tested no fluoride, whose gap may be several eV too narrow."], "caution": "Some of these results are doubtful; see the notes after them.", "structure": {"cell": {"a": 4.681, "c": 8.726}, "sites": [["Ni", "2c", "1/3", "2/3", 0.25], ["Si", "2b", 0, 0, 0], ["F", "12i", 0.0107, 0.3009, 0.1121]], "relaxed_in": "r²SCAN+U (U = 2.4 eV on Ni)", "starting_structure": "a calculated one from the Alexandria database"}, "values": {"magnetic_order": "antiferromagnetic", "kind_of_order_is_decided_in_this_method": false, "net_moment_μB_per_formula_unit": 0.0, "site_moments_μB": {"Ni": [1.78, -1.78]}, "list_of_orders": [{"order": "the ground state's order (spins opposed in none of the Ni–Ni pairs at 4.68 Å and all at 5.13 Å)", "energy_meV_per_magnetic_atom": -0.3}, {"order": "spins opposed in none of the Ni–Ni pairs at 4.68 Å and half at 5.13 Å", "energy_meV_per_magnetic_atom": -0.2}, {"order": "spins opposed in 2/3 of the Ni–Ni pairs at 4.68 Å and 2/3 at 5.13 Å", "energy_meV_per_magnetic_atom": -0.1}, {"order": "spins opposed in 2/3 of the Ni–Ni pairs at 4.68 Å and half at 5.13 Å", "energy_meV_per_magnetic_atom": -0.1}, {"order": "parallel spins", "energy_meV_per_magnetic_atom": 0}]}, "ground_state": {"method": "r²SCAN+U", "program": "dft", "energy_above_hull_meV_per_atom": 20}, "notes_on_the_results": {"notes": ["By their coarse meshes of k-points, the list's energies can be several meV off.", "The lowest orders that were compared lie within 1 meV per magnetic atom of each other, so in this method the crystal would order only below about 10 K, if at all, unless other pairs of spins couple more strongly.", "The crystal lies 20 meV per atom above another structure of this formula, one built by analogy with a form of NiSnF₆, in space group R-3.", "The magnetic order is undecided, since the lowest states are too close to rank with confidence. One of them has a net moment of 2.0 μB per formula unit, and the values are for another. Spins are parallel out to 4.68 Å, and opposed in all of the Ni–Ni pairs at 5.13 Å and in all at 6.95 Å. The spins form alternating (001) layers, 4.4 Å apart.", "This is the lowest state found from seven collinear starts. The list's distances and energies, per Ni, are from rougher runs with fewer k-points, on the structure relaxed from parallel spins. With the full k-points, and relaxed only where that promised a gain, this state lies 0.3 meV per Ni below parallel spins. Relaxing this order promised next to no gain, so its structure is the one to which the parallel start relaxed. The gap depends on the order: in r²SCAN+U and on the same k-points, another state, with a net moment of 2.0 μB per formula unit, has a gap that is 0.17 eV narrower. The list leaves out further states, from 0.0 up."]}}